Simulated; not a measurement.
{"material": "amorphous Si₆₂C₃₈ at 2.555 g/cm³", "nominal_atomic_percent": {"C": 38.0, "Si": 62.0}, "how_its_cells_were_made": "Learned potentials (NEPs) cooled 6 melts of about 100 atoms (starting temperature 3300 to 3700 K) at 30 to 120 K/ps, at the stated density. Of several coolings of each, the amorphous one of lowest energy was annealed by the learned potential PET-MAD. The amorphous ones were 5 from the NEP fitted to PBEsol. VASP, in r²SCAN+rVV10 without spin, then relaxed each glass's atoms at 0 K. Springs hindered gas molecules from forming while it was hot. The density is an input. So fast a quench leaves far more dangling bonds than a real film has, and the composition may really crystallise or unmix.", "remarks": ["Some of these results are doubtful; see the notes after them."], "cell": "Number 1 of 5. One cell's values scatter about the glass's.", "atoms_in_the_cell": {"C": 38, "Si": 62}, "structure": {"method": "A learned potential's quench, last relaxed in r²SCAN+rVV10 by our DFT code.", "cubic_cell_side_angstrom": 11.262, "positions_angstrom": {"C": [[4.77, 9.48, 6.84], [10.77, 6.52, 4.26], [8.14, 4.74, 7.17], [6.87, 5.28, 9.72], [9.7, 9.72, 8.06], [6.46, 4.53, 4.67], [5.04, 1.19, 8.45], [2.34, 1.9, 6.72], [0.99, 7.3, 9.3], [2.32, 2.4, 0.38], [4.15, 6.63, 8.76], [0.33, 2.59, 9.12], [4.32, 9.77, 1.8], [5.22, 0.11, 4.22], [3.61, 4.79, 1.57], [3.06, 7.55, 0.38], [9.91, 5.07, 10.03], [1.86, 5.0, 7.12], [7.64, 9.96, 5.69], [6.98, 2.02, 6.25], [9.13, 7.61, 10.13], [7.8, 6.96, 4.86], [8.24, 2.43, 9.0], [4.37, 9.7, 9.89], [7.05, 10.77, 8.6], [4.85, 4.03, 7.24], [8.43, 6.5, 1.77], [4.66, 3.78, 10.26], [5.45, 6.98, 2.72], [0.05, 7.01, 1.06], [6.12, 7.81, 11.08], [10.17, 6.8, 7.21], [4.53, 6.67, 5.68], [7.09, 7.69, 7.82], [3.37, 3.99, 4.6], [0.83, 4.28, 2.63], [2.4, 6.65, 3.29], [1.78, 5.03, 10.33]], "Si": [[5.19, 10.54, 8.41], [4.9, 8.72, 3.31], [10.0, 2.1, 8.23], [0.14, 4.0, 10.37], [3.22, 7.75, 4.65], [6.74, 6.99, 1.41], [0.6, 6.24, 2.77], [1.71, 3.13, 7.96], [1.55, 0.16, 6.21], [9.61, 6.47, 0.32], [5.1, 3.43, 4.05], [4.11, 0.12, 2.78], [7.88, 9.51, 7.53], [8.45, 2.03, 5.1], [9.63, 3.77, 6.39], [6.59, 3.89, 6.44], [9.6, 9.44, 10.1], [7.32, 7.17, 9.67], [11.08, 1.1, 2.49], [6.98, 1.34, 8.01], [2.58, 4.76, 3.13], [8.09, 3.97, 3.95], [4.2, 2.15, 7.13], [10.41, 6.66, 9.07], [11.21, 8.99, 1.12], [5.56, 9.72, 0.17], [8.96, 6.12, 3.58], [1.46, 6.75, 11.04], [1.95, 1.67, 9.91], [8.39, 8.7, 4.51], [5.14, 1.94, 10.17], [7.56, 10.84, 10.48], [5.07, 3.66, 1.8], [2.54, 10.41, 10.03], [8.27, 6.57, 6.74], [5.79, 9.91, 5.15], [2.22, 5.99, 8.71], [1.84, 0.61, 3.75], [8.34, 4.36, 9.02], [3.71, 6.61, 1.89], [4.35, 7.78, 10.26], [0.23, 2.98, 3.87], [2.87, 9.33, 6.51], [5.11, 4.94, 8.91], [3.98, 1.68, 1.0], [10.39, 0.03, 7.14], [5.13, 7.61, 7.27], [2.24, 2.56, 4.99], [7.56, 1.98, 10.75], [3.08, 4.07, 11.21], [6.02, 6.32, 4.48], [3.62, 5.02, 6.16], [1.48, 8.89, 8.38], [10.82, 8.59, 7.06], [5.43, 1.56, 5.24], [10.77, 8.44, 4.7], [2.56, 9.32, 0.93], [6.34, 4.1, 11.16], [0.69, 2.98, 1.2], [11.18, 5.59, 6.11], [9.96, 9.97, 3.1], [9.1, 11.09, 5.14]]}}, "density": {"method": "It's an input.", "g_per_cm3": 2.55}, "pressure": {"method": "The static pressure at that density, in r²SCAN+rVV10 by our DFT code.", "known_error": "It was within 1.5 GPa of VASP's in 19 films. It depends on the quench, and isn't a prediction of a deposited film's stress.", "gpa": -6.4}, "thermal_conductivity": {"method": "Calculated by the harmonic theory of Allen and Feldman, in r²SCAN+rVV10 without spin, by our plane-wave PAW DFT code. That relaxed the cell's atoms again at its volume, to 0.003 eV/Å, and found its force constants by perturbation theory, at 500 eV and the k-point (¼, ¼, ¼). They were interpolated to 4×4×4 wavevectors, with the long-ranged forces of the Born charges. A mode's diffusivity sums its couplings to the others by the heat flux, and we gave that sum's delta function a Gaussian's standard deviation of 1.4 meV, which is four spacings of the lower half of the modes. The modes have Bose–Einstein statistics, and the structure is frozen at every temperature. Anharmonicity, the long free paths of sound waves, any electrons' heat and a film's interfaces are left out.", "known_error": "It failed its check, and can read far too low. For 17 films of silicon nitride, silicon and carbon at room temperature, it gave a median 0.7 of the measured value, and 0.4 to 1.0 for eight in ten. It told them apart no better than one constant does. Hydrogenated silicon came out at a third of the measured value, and a bulk diamond-like carbon at under a tenth. Three carbon films read 0.8 to 1.5 at room temperature, and 0.4 to 0.9 at 100 K.", "cautions": ["Some of these results are doubtful; see the notes after them."], "at_300_k_w_per_m_k": 0.959, "along_x_y_and_z_at_300_k_w_per_m_k": [0.887, 0.961, 1.03], "by_temperature_w_per_m_k": {"100 K": 0.42, "150 K": 0.642, "200 K": 0.793, "250 K": 0.892, "300 K": 0.959, "400 K": 1.04, "500 K": 1.08, "600 K": 1.11}, "notes_on_the_results": {"cautions": ["In this cell, halving or doubling the Gaussian changes the value at 100 K by 18%."]}}, "dielectric_response": {"method": "Perturbation theory in r²SCAN+rVV10 by our DFT code, on a shifted 2×2×2 mesh, with the ions' part from the harmonic modes at Γ. One soft mode can dominate that part in a cell.", "known_error": "These weren't checked against measurements, and defect levels in a quenched cell's gap can inflate them. In 16 cells the electronic constant was a median 7% above that of a method in VASP, and the static one 11%.", "electronic_dielectric_constant": 11.7, "static_dielectric_constant": 15.5, "mean_born_charges_e": {"C": -2.98, "Si": 1.82}}, "notes_on_the_results": {"remarks": ["1 of the 6 melts ended with crystallites or stacked layers, and is left out."]}, "run_times": ["r²SCAN+rVV10 relaxation, perturbation theory with a field and Allen–Feldman sums in our DFT code (100 atoms): 688 s on 16 vCPUs (AMD EPYC)."]}